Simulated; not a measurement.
{"formula": "K2NpBr6", "space_group": "P-31m", "property": "orbital make-up of the electronic states", "method": {"name": "r²SCAN+rVV10, with Löwdin's projections of the states", "program": "our DFT code", "known_error": "In our tests on 61 crystals, our DFT code and VASP agreed within 0.05 eV on a centre and 1 point on a share nine times in ten, but another choice of orbitals often changes a share by 10 to 60% of itself, and typically moves a centre by 0.1 eV, or by 0.3 for an early metal's d and 0.7 for a metal's p."}, "notes": ["Our DFT code projects the states on free atoms' orbitals, made orthogonal by Löwdin's method, and our own script averages over energy, so counts and shares are approximate.", "A shell's centre is the mean energy of the middle 80% of its filled states, over all its element's atoms, and its marks are the means around their 10% and 90% points. Its count includes its share of the bonds, so a formally empty shell has one too.", "Energies are from the valence-band top, and states are counted down to −12 eV, or −17 for K 3p, Np 6d and Br 4p. A shell may have gaps between its marks, so its centre is a mean and needn't be a level. Weight in a distant band can pull a mark far out, and the centre too.", "In reality the 5f states of Np are much changed by spin–orbit coupling and by correlation, which are left out, so their figures are only a rough guide.", "The shares of the highest filled and the lowest empty state are means over any states that are degenerate with them. Those within 0.3 eV can differ, since a flatter band nearby can outweigh that state.", "The rest of the states lies in shells that aren't named, such as most elements' outer s, or in no orbital, as between the atoms. Most metals' empty p shells aren't projected on, so their neighbours' counts and shares take in part of that weight.", "The d shell of Np is wide enough to take in part of the neighbours' states, so its weight in the filled states can be too high.", "These states are calculated without spin–orbit coupling, which would split Br 4p.", "The remaining notes are on the crystal's structure and ground state.", "A partly filled 5f shell has several states in r²SCAN, and a calculation can end in one that is up to 0.1 eV per atom above the lowest, with another gap and another ranking of the magnetic orders.", "The ground state's moments on neptunium are the spins alone, without the orbital moments that spin–orbit coupling brings. The real moments on neptunium, and their order, may be quite different, or they may vanish.", "r²SCAN puts the filled 5f levels of neptunium too high and the empty ones too low, so the real gap may be much wider than r²SCAN's, as it was by 1.5 to 2 eV in our tests of three dioxides.", "With spin–orbit coupling a gap in r²SCAN+rVV10 is usually too narrow, so it needn't be nearer the real one than the gap without.", "r²SCAN+rVV10 can choose the wrong magnetic order, or give one to a crystal that really has none."], "caution": "The crystal's structure or ground state is in some doubt; see the notes after the results.", "values": {"filled_shells": {"K 3p": {"electrons_per_atom": 6.0, "centre_eV": -12.23, "lower_mark_eV": -12.3, "upper_mark_eV": -12.2}, "Np 6d": {"electrons_per_atom": 2.2, "centre_eV": null, "lower_mark_eV": null, "upper_mark_eV": -1.8}, "Np 5f": {"electrons_per_atom": 3.9, "centre_eV": -0.65, "lower_mark_eV": -1.6, "upper_mark_eV": -0.1}, "Br 4p": {"electrons_per_atom": 5.4, "centre_eV": -1.58, "lower_mark_eV": -2.5, "upper_mark_eV": -0.8}}, "shares_within_0.3_eV_of_the_valence_band_top_percent": {"Np 5f": 71, "Br 4p": 28, "the rest": 1}, "shares_within_0.3_eV_of_the_conduction_band_bottom_percent": {"Np 5f": 87, "Br 4p": 12, "the rest": 1}, "shares_of_the_highest_filled_state_percent": {"Np 5f": 58, "Br 4p": 41, "the rest": 1}, "shares_of_the_lowest_empty_state_percent": {"Np 5f": 85, "Br 4p": 12, "the rest": 3}, "other_spins_edge_below_the_valence_band_top_eV": 0.66, "other_spins_edge_above_the_conduction_band_bottom_eV": 0.6, "top_and_bottom_have_opposite_spins": false}, "structure": {"cell": {"a": 7.929, "c": 6.37}, "sites": [["K", "2c", "1/3", "2/3", 0], ["Np", "1a", 0, 0, 0], ["Br", "6k", 0.2872, 0, 0.2485]], "relaxed_in": "r²SCAN+rVV10", "starting_structure": "a calculated one, made by putting other elements into a structure from the Materials Project or the Crystallography Open Database and relaxing it with the learned potential PET-OMat"}, "ground_state": {"method": "r²SCAN+rVV10", "program": "our DFT code", "energy_above_hull_meV_per_atom": 50, "magnetic_order": "ferromagnetic", "kind_of_order_is_decided_in_this_method": false}, "notes_on_the_results": {"notes": ["Part of Np 6d lies far down, among the s bands, which pull its lower mark down to −13.9 eV, and can pull its centre too, which comes out at −3.92 eV, so neither is given as a value.", "The highest energy at which K 3p holds most of the states is −12.15 eV, and the next band begins 9.15 eV above that.", "The remaining notes are on the crystal's structure and ground state.", "The crystal lies 50 meV per atom above another structure of this formula, one from Alexandria in space group P2_1/c.", "The magnetic order is undecided, since the lowest states are too close to rank with confidence.", "The gap depends on the order: in r²SCAN+rVV10 and on the same k-points, another state, with opposed spins and no net moment, has a gap that is 0.12 eV wider."]}, "run_times": {"this_property": ["Our DFT code, r²SCAN+rVV10 single point with density of states (9 atoms, 4×4×4 k-mesh, 576-point k-mesh for the density of states, spin-polarised): 39 s on 16 vCPUs (Intel Xeon)."]}}